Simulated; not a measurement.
{"formula": "Mg5Ag3", "space_group": "I4/mmm", "property": "relaxed structure and formation energy", "method": {"name": "r²SCAN", "program": "dft", "known_error": "On alloys and other crystals with few anions or none in our tests, it missed measured formation enthalpies by 0.05 eV per atom and volumes by 1.5% on average. Its competing phases and elements may have used any of our builds. Put on one zero, their energies agreed within 0.13 meV per atom in nine of ten, but about one magnetic run in fifty ended in another state."}, "notes": ["A learned potential took the relaxation's first steps, and DFT finished it. No distortion of lower symmetry was looked for, except any that an order of spins or orbitals brings, so the crystal may be unstable against one.", "The hull is built from a list of measured and predicted phases of these elements, in the same method. Most of those were relaxed by a learned potential and then loosely by DFT, which in a few left the potential's cell as it was.", "In our tests the cohesive energies of 22 transition metals missed by 0.4 eV per atom on average, and a compound carries its elements' errors in proportion.", "The states at the Fermi level are averaged over about 0.1 eV.", "A label such as Mg1 counts that element's sites, in the structure's order.", "The formation energy is relative to hcp Mg and fcc Ag."], "values": {"formation_energy_eV_per_atom": -0.152, "energy_above_hull_meV_per_atom": 21, "cohesive_energy_eV_per_atom": 2.3, "band_gap_eV": 0.0, "states_at_fermi_level_per_eV_per_atom": 0.24, "unenhanced_sommerfeld_coefficient_mJ_per_K2_per_mol_of_atoms": 0.58, "density_g_per_cm3": 4.9, "volume_Å3_per_atom": 18.85, "magnetic_order": "none", "dimensions_of_bonding": 3, "is_polar": false, "nearest_neighbours_Å": {"Mg–Ag": 2.83, "Mg–Mg": 2.96}, "neighbours": {"Mg1": "8 Mg at 2.96 Å and 6 Ag (4 at 3.33 and 2 at 3.36 Å)", "Mg2": "6 Ag (2 at 2.83, 2 at 2.87 and 2 at 2.96 Å) and 7 Mg (2 at 2.96, 1 at 3.21 and 4 at 3.33 Å)", "Ag1": "12 Mg (8 at 2.96 and 4 at 3.33 Å) and 2 Ag at 3.44 Å", "Ag2": "9 Mg (4 at 2.83, 4 at 2.87 and 1 at 3.36 Å) and 5 Ag (4 at 3.33 and 1 at 3.44 Å)"}, "lowest_mixture_of_other_formulas": [{"formula": "Mg2Ag", "space_group": "Fd-3m", "share_of_atoms": 0.75, "formation_energy_eV_per_atom": -0.16, "structure_is_from": "Alexandria"}, {"formula": "MgAg", "space_group": "Pm-3m", "share_of_atoms": 0.25, "formation_energy_eV_per_atom": -0.211, "structure_is_from": "the Materials Project"}], "energy_above_that_mixture_meV_per_atom": 21}, "structure": {"cell": {"a": 4.709, "c": 13.597}, "sites": [["Mg", "2a", 0, 0, 0], ["Mg", "8g", 0, 0.5, 0.132], ["Ag", "2b", 0, 0, 0.5], ["Ag", "4e", 0, 0, 0.2469]], "relaxed_in": "r²SCAN", "before_relaxation": {"source": "a calculated one from the Alexandria database", "space_group": "Fmmm", "cell": {"a": 6.624, "b": 6.753, "c": 13.817}, "sites": [["Mg", "4a", 0, 0, 0], ["Mg", "16j", 0.25, 0.25, 0.1317], ["Ag", "4b", 0, 0, 0.5], ["Ag", "8i", 0, 0, 0.2455]]}}, "notes_on_the_results": {"notes": ["The crystal's relaxation began in space group Fmmm with 8 atoms in the primitive cell, and ended within 0.03 Å of the higher symmetry of space group I4/mmm.", "Another structure of this formula, one from Alexandria in space group I4/mcm, lies 3 meV per atom below the crystal, which counts as a tie, and its volume is about 3% larger.", "No lower state came from starting with parallel spins."]}, "run_times": {"relaxation_and_ground_state": ["The learned potential PET-MAD, first guess at the structure, which DFT may not use (8 atoms): 21 s on 4 vCPUs (Intel Xeon).", "r²SCAN single point, 5 runs (8 atoms): from 6 s (243 k-points, light settings) to 11 s (75 k-points, spin-polarised) on 4 vCPUs (AMD EPYC), summing to 45 s.", "r²SCAN relaxation (8 atoms, 243 k-points, 10 steps): 10 s on 16 vCPUs (AMD EPYC).", "r²SCAN single point with band energies (8 atoms, 288 k-points, bands at 153 k-points): 13 s on 4 vCPUs (AMD EPYC).", "Together these used 7.9 vCPU-minutes."]}}